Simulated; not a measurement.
{"formula": "BiMg2AlO6", "space_group": "R3", "property": "Seebeck coefficient against doping and temperature", "of": {"carriers": "electrons"}, "method": {"name": "Boltzmann equation at a constant relaxation time, on r²SCAN's bands with spin–orbit coupling", "program": "The DFT code and BoltzTraP2 26.3.1", "known_error": "In our only tests with gaps over 1 eV in r²SCAN, on three oxides and TiCoSb, whose gaps reach 2.2 eV, it fell short of all 14 measured coefficients, typically by a third."}, "notes": ["BoltzTraP2 interpolated the bands from 180 k-points that symmetry leaves distinct, and misses further points near the edges by about 1 meV.", "Each mass is that of one parabolic band with as many electrons and the same conductivity or Seebeck coefficient.", "The values without an axis are for grains of all orientations side by side.", "While one sign of carrier conducts, the coefficient depends on how the relaxation time changes with energy, and not on its length. The second set of values has scattering in proportion to the density of states, which in doped crystals missed measurements by more, nearly always falling short, and sometimes had the wrong sign.", "The highest power factor is sought among the dopings of 10¹⁷ to 10²¹ per cm³ that give the coefficient the carriers' own sign, and leave the Fermi level within 0.5 eV of the gap.", "Doping only moves the Fermi level in the static crystal's bands, which is crude at 10²¹ per cm³. Phonon drag and polarons are left out, and whether the crystal can be so doped or so heated isn't calculated.", "The remaining notes are on the crystal's structure and ground state.", "The gap in r²SCAN is typically 20 to 30% too narrow, by our tests."], "caution": "Some of these results are doubtful; see the notes after them.", "structure": {"cell": {"a": 5.16, "c": 13.778}, "sites": [["Bi", "3a", 0, 0, 0], ["Mg", "3a", 0, 0, 0.2084], ["Mg", "3a", 0, 0, 0.7125], ["Al", "3a", 0, 0, 0.5014], ["O", "9b", 0.0078, 0.641, 0.7715], ["O", "9b", 0.0443, 0.3807, 0.2651]], "relaxed_in": "r²SCAN", "starting_structure": "a calculated one from the Alexandria database"}, "values": {"net_doping_per_cm3": [1e+18, 1e+19, 1e+20, 1e+21], "seebeck_coefficient_microvolt_per_K": {"300 K": [-391, -202, -65, null], "600 K": [-484, -290, -121, null], "900 K": [-542, -346, -165, -51]}, "seebeck_coefficient_with_scattering_by_density_of_states_microvolt_per_K": {"300 K": [-336, -153, -32, null], "600 K": [-425, -232, -69, null], "900 K": [-477, -281, -102, 18]}, "seebeck_coefficient_by_axis_microvolt_per_K": {"a": {"300 K": [-390, -201, -64, null], "600 K": [-483, -288, -119, null], "900 K": [-540, -343, -162, -42]}, "c": {"300 K": [-391, -202, -66, null], "600 K": [-486, -291, -123, null], "900 K": [-546, -349, -170, -64]}}, "conductivity_over_relaxation_time_1e18_per_ohm_m_s": {"300 K": [0.059, 0.58, 5.0, null], "600 K": [0.053, 0.53, 4.7, null], "900 K": [0.047, 0.47, 4.3, 24]}, "conductivity_over_relaxation_time_by_axis_1e18_per_ohm_m_s": {"a": {"300 K": [0.057, 0.55, 4.8, null], "600 K": [0.051, 0.5, 4.4, null], "900 K": [0.045, 0.45, 4.0, 21]}, "c": {"300 K": [0.064, 0.63, 5.5, null], "600 K": [0.058, 0.57, 5.2, null], "900 K": [0.052, 0.52, 4.8, 29]}}, "fermi_level_above_the_conduction_band_bottom_eV": {"300 K": [-0.05, 0.02, 0.16, null], "600 K": [-0.16, -0.04, 0.14, null], "900 K": [-0.3, -0.11, 0.1, 0.49]}, "conductivity_mass_in_electron_masses": {"300 K": [0.48, 0.49, 0.56, null], "600 K": [0.53, 0.54, 0.6, null], "900 K": [0.59, 0.6, 0.66, 1.2]}, "seebeck_mass_in_electron_masses": {"300 K": [0.45, 0.45, 0.48, null], "600 K": [0.47, 0.47, 0.49, null], "900 K": [0.49, 0.49, 0.5, 0.58]}, "highest_power_factor_over_relaxation_time_1e10_W_per_m_K2_s": {"300 K": 2.6, "600 K": 6.9, "900 K": 12}, "doping_at_that_power_factor_per_cm3": {"300 K": 3e+19, "600 K": 7e+19, "900 K": 1e+20}, "seebeck_coefficient_at_that_power_factor_microvolt_per_K": {"300 K": -136, "600 K": -142, "900 K": -147}, "gap_of_these_bands_eV": 2.15}, "ground_state": {"method": "r²SCAN", "program": "dft", "energy_above_hull_meV_per_atom": 50, "magnetic_order": "none"}, "notes_on_the_results": {"notes": ["The bands have a gap of 2.15 eV, against a gap of 2.13 eV without spin–orbit coupling.", "Within 0.3 eV of their bottom, the conduction bands have minima at Γ (one valley).", "A null Seebeck coefficient at one doping is where the Fermi level would lie over 0.5 eV beyond the gap, which wasn't calculated."]}, "run_times": {"this_property": ["r²SCAN+SOC single point with band energies, 3 runs (10 atoms, 98 k-points): from 8 s (bands at 125 k-points) to 12 s (bands at 60 k-points) on 16 vCPUs, summing to 29 s.", "BoltzTraP2, band interpolation and Boltzmann transport (10 atoms, 20 bands, 180 irreducible k-points): 10 s on 4 vCPUs (AMD EPYC).", "BoltzTraP2, band interpolation and search for valleys (10 atoms, 20 bands, 180 irreducible k-points): 3 s on 4 vCPUs (AMD EPYC).", "Together these used 8.6 vCPU-minutes."]}}